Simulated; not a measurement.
{"formula": "Sr3Zn4Si4", "space_group": "Immm", "property": "Bader charges", "method": {"name": "r²SCAN, with Bader's analysis of the density", "program": "our DFT code", "known_error": "In our tests on over 100 crystals, our DFT code's and VASP's mean charges of an element differed by 0.01 e in the median, and by about 0.3 e at most, in perchlorates, where our DFT code's match a calculation with all the electrons."}, "notes": ["Sites are numbered by element in the order of the structure's list, and are given only where an element's atoms differ by 0.05 e or more.", "A Bader charge is not an oxidation state: in a salt it's usually smaller, and in an alloy it also counts how the atoms share the space.", "Our own script averages the atoms' charges, and gives any maximum of the density on a bond between two like atoms of a non-metal or metalloid to those atoms.", "Electrons between the atoms, as in an electride, count as an atom's unless the density has a maximum there."], "structure": {"cell": {"a": 4.257, "b": 4.462, "c": 24.848}, "sites": [["Sr", "2a", 0, 0, 0], ["Sr", "4j", 0.5, 0, 0.1492], ["Zn", "4i", 0, 0, 0.251], ["Zn", "4j", 0.5, 0, 0.4046], ["Si", "4i", 0, 0, 0.4517], ["Si", "4j", 0.5, 0, 0.306]], "relaxed_in": "r²SCAN", "starting_structure": "a calculated one from the Open Quantum Materials Database"}, "values": {"mean_charges_e": {"Sr": 1.37, "Zn": -0.12, "Si": -0.91}, "charges_of_unlike_sites_e": {"Zn1": 0.06, "Zn2": -0.3}, "mean_basin_volumes_Å3": {"Sr": 19.0, "Zn": 18.9, "Si": 25.9}}, "ground_state": {"method": "r²SCAN", "program": "our DFT code", "energy_above_hull_meV_per_atom": 9, "magnetic_order": "none"}, "run_times": {"this_property": ["Our DFT code, r²SCAN single point with Bader charges (11 atoms, 400 k-points): 33 s on 4 vCPUs (AMD EPYC)."]}}